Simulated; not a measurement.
{"formula": "Rb3NiO3", "space_group": "Cmcm", "property": "relaxed structure and formation energy", "method": {"name": "r²SCAN+U (U = 2.4 eV on Ni)", "program": "dft", "known_error": "On oxides and halides with a U in our tests, it missed measured formation enthalpies by 0.03 eV per atom and volumes by 1% on average. Its competing phases and elements may have used any of our builds. Put on one zero, their energies agreed within 0.13 meV per atom in nine of ten, but about one magnetic run in fifty ended in another state."}, "notes": ["A learned potential took the relaxation's first steps, and DFT finished it. No distortion of lower symmetry was looked for, except any that an order of spins or orbitals brings, so the crystal may be unstable against one.", "The hull is built from a list of measured and predicted phases of these elements, in the same method. Most of those were relaxed by a learned potential and then loosely by DFT, which in a few left the potential's cell as it was.", "The energies of the metals with a U, and of O₂, F₂ and Cl₂, each have a shift that is fitted to measured formation enthalpies.", "A label such as Rb1 counts that element's sites, in the structure's order.", "The formation energy is relative to bcc Rb, Ni's fitted energy and O₂'s fitted energy.", "Its gap is called direct or indirect in the zone of the magnetic cell, which is twice as large as the crystal's primitive cell and folds its bands.", "In our tests on oxides, the gap in r²SCAN with a U missed measured ones by 0.5 eV on average, and was about as often too wide as too narrow.", "r²SCAN+U can choose the wrong magnetic order, or give one to a crystal that really has none."], "caution": "Some of these results are doubtful; see the notes after them.", "structure": {"cell": {"a": 9.236, "b": 11.271, "c": 5.789}, "sites": [["Rb", "4c", 0, 0.1063, 0.25], ["Rb", "8g", 0.2061, 0.3829, 0.25], ["Ni", "4c", 0, 0.7007, 0.25], ["O", "4c", 0, 0.8632, 0.25], ["O", "8g", 0.1731, 0.6392, 0.25]], "relaxed_in": "r²SCAN+U (U = 2.4 eV on Ni)", "before_relaxation": {"source": "a calculated one from the Alexandria database", "space_group": "Cmcm", "cell": {"a": 9.421, "b": 11.428, "c": 5.847}, "sites": [["Rb", "4c", 0, 0.1055, 0.25], ["Rb", "8g", 0.2078, 0.383, 0.25], ["Ni", "4c", 0, 0.7019, 0.25], ["O", "4c", 0, 0.8637, 0.25], ["O", "8g", 0.1703, 0.6387, 0.25]]}}, "values": {"formation_energy_eV_per_atom": -1.251, "energy_above_hull_meV_per_atom": 30, "band_gap_eV": 1.63, "gap_is_direct": false, "least_direct_gap_eV": 1.65, "density_g_per_cm3": 4.0, "volume_Å3_per_atom": 21.53, "magnetic_order": "antiferromagnetic", "kind_of_order_is_decided_in_this_method": true, "net_moment_μB_per_formula_unit": 0.0, "dimensions_of_bonding": 3, "is_polar": false, "nearest_neighbours_Å": {"Ni–O": 1.74, "Rb–O": 2.72}, "neighbours": {"Rb1": "5 O (1 at 2.74, 2 at 2.92 and 2 at 3.04 Å) [RbO₅ square pyramid]", "Rb2": "5 O at 2.72 to 2.97 Å", "Ni": "3 O (2 at 1.74 and 1 at 1.83 Å) [NiO₃ trigonal plane]", "O1": "1 Ni at 1.83 Å and 5 Rb (2 at 2.72, 1 at 2.74 and 2 at 2.92 Å)", "O2": "1 Ni at 1.74 Å and 5 Rb at 2.90 to 3.04 Å"}, "shortest_distances_of_other_pairs_Å": {"Rb–Ni": 3.4, "Rb–Rb": 3.65}, "lowest_mixture_of_other_formulas": [{"formula": "Rb5NiO4", "space_group": "P2_1/c", "share_of_atoms": 0.476, "formation_energy_eV_per_atom": -1.239, "structure_is_by_analogy": true}, {"formula": "Rb3Ni2O4", "space_group": "P2_1/m", "share_of_atoms": 0.429, "formation_energy_eV_per_atom": -1.283, "structure_is_by_analogy": true}, {"formula": "Rb2O2", "space_group": "Immm", "share_of_atoms": 0.095, "formation_energy_eV_per_atom": -1.199, "structure_is_from": "the Materials Project"}], "energy_above_that_mixture_meV_per_atom": 3}, "notes_on_the_results": {"notes": ["The lowest orders that were compared lie within 1 meV per magnetic atom of each other, so in this method the crystal would order only below about 10 K, if at all, unless other pairs of spins couple more strongly.", "The crystal lies 30 meV per atom above another structure of this formula, one built by analogy with a form of Rb₃MnO₃, in space group C2/m. That structure has a formation energy of −1.281 eV per atom and 19.7 Å³ per atom, and is listed with 28 atoms in its primitive cell. On its own mesh of k-points, that structure's gap is 1.6 eV in r²SCAN+U (a full calculation may find another magnetic order, and a gap that differs by about 1 eV).", "The relaxed crystal is itself among the listed phases, one from Alexandria.", "Occupations of the d shells' natural orbitals, out of 1 for each spin, with U = 2.4 eV on Ni: Ni, majority 1.00 × 2, 0.99 × 2, 0.96 and minority 1.00, 0.94, 0.49, 0.47, 0.33.", "The electrons with a U may settle in several states, and this is the lowest that a search found in this cell."]}, "run_times": {"relaxation_and_ground_state": ["The learned potential PET-OMat, first guess at the structure, which DFT may not use (14 atoms): 9 s on 4 vCPUs (AMD EPYC).", "r²SCAN+U single point, 13 runs: from 15 s (14 atoms, 36 k-points, light settings) to 50 s (28 atoms, 16 k-points, spin-polarised, light settings) on 4 vCPUs (Intel Xeon), summing to 7.3 min.", "r²SCAN+U single point, 7 runs (spin-polarised): from 8 s (28 atoms, 24 k-points, light settings) to 50 s (28 atoms, 64 k-points) on 16 vCPUs, summing to 2.7 min.", "r²SCAN+U search for the lowest filling of the orbitals, 2 runs (spin-polarised, light settings): 38 s (28 atoms, 6 k-points) and 1.7 min (14 atoms, 8 k-points) on 4 vCPUs (Intel Xeon).", "r²SCAN+U relaxation (14 atoms, 36 k-points, spin-polarised, 5 steps): 10 s on 16 vCPUs (Intel Xeon).", "r²SCAN+U single point with band energies, 2 runs (28 atoms, 64 k-points, spin-polarised): 30 s (bands at 36 k-points) and 92 s (bands at 94 k-points) on 16 vCPUs.", "Together these used 2.0 vCPU-hours."]}}